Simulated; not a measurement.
{"formula": "KAgCeCl6", "space_group": "P-31c", "property": "Bader charges", "method": {"name": "r²SCAN+rVV10, with Bader's analysis of the density", "program": "our DFT code", "known_error": "In our tests on over 100 crystals, our DFT code's and VASP's mean charges of an element differed by 0.01 e in the median, and by about 0.3 e at most, in perchlorates, where our DFT code's match a calculation with all the electrons."}, "notes": ["A Bader charge is not an oxidation state: in a salt it's usually smaller, and in an alloy it also counts how the atoms share the space.", "Our own script averages the atoms' charges, and gives any maximum of the density on a bond between two like atoms of a non-metal or metalloid to those atoms.", "The remaining notes are on the crystal's structure and ground state.", "r²SCAN+rVV10 puts Cu's and Ag's filled d levels too high, so such a compound's gap is typically 1 to 2 eV too narrow, and can close."], "values": {"mean_charges_e": {"K": 0.87, "Ag": 0.66, "Ce": 2.22, "Cl": -0.63}, "mean_basin_volumes_Å3": {"K": 21.4, "Ag": 19.0, "Ce": 17.7, "Cl": 34.5}}, "structure": {"cell": {"a": 6.838, "c": 13.43}, "sites": [["K", "2b", 0, 0, 0], ["Ag", "2c", "1/3", "2/3", 0.25], ["Ce", "2d", "2/3", "1/3", 0.25], ["Cl", "12i", 0.0092, 0.3667, 0.6347]], "relaxed_in": "r²SCAN+rVV10", "starting_structure": "a calculated one from the Alexandria database"}, "ground_state": {"method": "r²SCAN+rVV10", "program": "our DFT code", "energy_above_hull_meV_per_atom": 28, "magnetic_order": "none"}, "notes_on_the_results": {"notes": ["The basins leave out 3% of the cell, where the density is under 0.001 electrons per bohr³."]}, "run_times": {"this_property": ["Our DFT code, r²SCAN+rVV10 single point with Bader charges (18 atoms, 75 k-points): 2.1 min on 4 vCPUs (Intel Xeon)."]}}